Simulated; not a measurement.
{"property": "capture of carriers at a defect's level", "host": "α-quartz SiO₂", "formula": "SiO2", "space_group": "P3_221", "defect": "an interstitial B", "symbol": "B_i", "level": "(+1/0)", "method": "Every value is calculated by DFT, and not measured, in our plane-wave PAW DFT code. Each is under its method's name: the screened hybrid HSE06; DD-r²SCAN, which is r²SCAN with a share of 1/ε∞ = 0.417 of unscreened exact exchange; the middle-range hybrid HISS; or plain r²SCAN, whose gap is too narrow. The cell has 144 sites, on r²SCAN's lattice, with one mean-value k-point and smooth cutoffs centred on 510 eV (HSE06 and HISS) and 540 eV (DD-r²SCAN and r²SCAN). Each charge's start came from a search of many sites, shapes and spins in r²SCAN and HSE06. HSE06 relaxed those starts. To find two states that a downhill path joins, one charge's structure is then given the other charge and relaxed. Each method relaxed both states at those spins, and followed each along the line through the minima, with closed shells kept unpolarised. Lower electronic states were searched for at both minima's structures, and not at the other points. The points take a looser SCF tolerance than the default, which moved a test's energy by under 0.2 meV. Where the carrier leaves its orbital on the defect, the difference of the two curves is extended as a straight line. Levels have Kumagai and Oba's correction (Phys. Rev. B 89, 195205), and count from that method's own band edges. The ions beyond the cell are added, as a second vibration that a point charge displaces, to the relaxation energies, Huang–Rhys factors, light, barriers and cross-sections. Cross-sections follow Alkauskas, Yan and Van de Walle (Phys. Rev. B 90, 075202), on each method's anharmonic curves. All take HSE06's electron–phonon coupling with the bands within 26 meV of the edge, uncorrected for the cell's charge, and a point charge's Sommerfeld factor at HSE06's harmonic mean mass. That analysis is by our own code. There is no spin–orbit coupling, dispersion term, vibrational entropy or narrowing of the gap by vibrations.", "lab_check": {"result": "This kind missed most of the marks that were set before it was compared with measurements. Only its levels passed. The figures are HSE06's, mostly for Si, Ge and GaN, and no gate oxide or silicon nitride was checked.", "levels": "Passed in HSE06 and DD-r²SCAN, and missed in the other two. 55 of 57 were found, and missed by 0.13 eV on average (10% of the gap), and by up to 0.67. DD-r²SCAN's missed by 0.13, HISS's by 0.18 and r²SCAN's by 0.28. Differences within a host missed by 0.14 eV, which is 90% of their mean size, though those over 0.2 eV had the right sign in 93% of pairs. The only three in oxides (Ga₂O₃ and ZnO) were all about 0.4 eV too shallow (34 to 71% of their depth). HSE06's gaps of GaN and AlN are 8% too narrow, and the other hybrids' 5 to 16% too wide. Oxides' gaps may be further off.", "relaxation_energies": "Missed. 20 were too large by 0.17 eV on average (53% of the measured mean), as an offset and not a factor, and the other hybrids' were larger still. In GaN about 0.07 eV of that comes from how the measured ones are defined. Changes within a host were good to 28%, and those over 0.1 eV had the right sign in 96% of pairs. Ten phonon energies were 37% too low, largely as they leave out the ions beyond the cell.", "light": "Missed. All 16 energies were too low, by 0.45 eV on average (17%; DD-r²SCAN's missed by 12% and HISS's by 11%) and by up to 1.3 in ZnO, though changes over 0.2 eV within a host all had the right sign. Ten widths in GaN were within 11% on average, but their order was unreliable.", "cross_sections": "Missed badly. 30 of 44 got a value. The 16 that release under three times their relaxation energy were off by a median factor of 10, and by up to 10⁵. The other 14 were off by a median factor of about 6,000, and by up to 10¹⁰ or more, nearly all too low, as were all 7 at attractive centres.", "barriers": "Missed. The cross-sections' own had a value for only 11, which missed by 0.02 eV on average, or as much as their size. Of the 16 classical barriers on the curves, 8 were under 0.1 eV, and the rest were 0.12 to 2.3 eV. So a high barrier or a small cross-section here doesn't show that the real capture is slow."}, "known_error": "A random sample, of 69 levels of 25 defects, was repeated in HSE06 in a cell about twice as large, at one k-point. In gaps over 2 eV the levels moved by 0.3% of the gap on average, the relaxation energies by 1.5% of their mean and the barriers by 5% of theirs. In narrower gaps those were 1.3%, 7% and 27%, the last mostly in a few cases. Cross-sections typically moved under twofold, but at worst by over 10⁵ (in Ge). By the later, fuller set of those repeats, about one in nine distances between the minima, and one in seven Huang–Rhys factors, moved by 10% or more. Searching 26 crossings in all coordinates changed their barriers by about 20% of their mean, and lowered 5 by over 0.1 eV. In a small cell, VASP's HSE06 repeated 172 sums of the two relaxation energies to 0.3% of their mean in the wider gaps, and to 0.5% in the narrower. In one more it ended in another electronic state, and was 55% higher. A barrier that rests on an extended curve is rough. Searching 47 defects again, with three times the random moves, found a state that was over 0.1 eV lower at 5 of their 154 stable charges (3%), all in oxides.", "definitions": "Q is the mass-weighted distance along the straight line from the higher charge's minimum (x = 0) to the lower's (x = 1). A charge's relaxation energy is its energy at the other's structure above its own minimum. Its phonon energy is from the cell's curvature along Q about that minimum, and its Huang–Rhys factor counts the phonons in its relaxation. A barrier on the curves is the least classical energy at which the two states meet, with the carrier at its band's edge. Tunnelling or a crossing off the line can make a real activation energy far lower, and a repulsive centre's field adds to it. Marcus's is (released − λ)²/4λ, for the mean relaxation energy λ, where the two are within twofold. A capture is inverted if it releases more than the final charge's relaxation energy. Light's energies are vertical ones, between the level and that band's edge. They're given where they lie in the gap and both charges keep the carrier on the defect, and don't show that it glows. A width is at half height, for a Gaussian. It takes one vibration along the line for all those in the cell, and so is narrower than they would give wherever soft and stiff ones both take part. A cross-section is for direct capture by many phonons alone, into one final structure, and is the coefficient over √(3kT/m), with the density-of-states mass. It leaves out capture through excited or hydrogen-like states, other vibrations, Auger capture and light, so a real one can be far larger. The carrier is taken to be in its band, though many oxides trap holes by themselves. A host's atom between the sites, with an empty site beside it, has sometimes just swung aside by about 1 Å, with its bonds whole. A small v is a vacancy.", "notes_with_values_in_HSE06_unless_they_name_another_method": ["Some of these results are doubtful; see the notes after them."], "band_gap_eV": {"HSE06": 7.82, "DD-r²SCAN": 10.58, "HISS": 8.97, "r²SCAN": 6.61}, "level_above_valence_band_eV": {"HSE06": 4.66, "DD-r²SCAN": 6.3, "HISS": 5.36, "r²SCAN": 3.73}, "distance_between_the_minima_u½Å": {"HSE06": 4.22, "DD-r²SCAN": 3.68, "HISS": 3.93, "r²SCAN": 4.42}, "longest_move_of_an_atom_Å": {"HSE06": 0.51, "DD-r²SCAN": 0.48, "HISS": 0.49, "r²SCAN": 0.52}, "part_of_each_relaxation_energy_from_ions_beyond_the_cell_eV": 0.33, "states": [{"charge": 1, "net_spin_μB": 0, "structure_in_HSE06": "One B lies 0.42 Å from a 2-fold site of O, with 1 O at 1.23 Å and 1 Si at 1.97 Å. One O lies between the sites, with 1 B at 1.23 Å and 1 Si at 1.71 Å. Those two atoms are 1.23 Å apart.", "relaxation_energy_eV": {"HSE06": 1.53, "DD-r²SCAN": 1.6, "HISS": 1.59, "r²SCAN": 1.5}, "phonon_energy_meV": {"HSE06": 24, "DD-r²SCAN": 28, "HISS": 26, "r²SCAN": 23}, "Huang_Rhys_factor": {"HSE06": 52.0, "DD-r²SCAN": 48.0, "HISS": 50.0, "r²SCAN": 53.0}}, {"charge": 0, "net_spin_μB": 1, "structure_in_HSE06": "One O lies between the sites, with 2 Si at 1.58 to 1.60 Å. One B lies 0.81 Å from a 2-fold site of O, with 1 O at 1.30 Å and 1 Si at 1.94 Å. One O lies between the sites, with 1 B at 1.30 Å and 1 Si at 1.64 Å. A 2-fold site of O is empty, 1.18 Å from the O, 2.72 Å from the B and 1.42 Å from the O.", "relaxation_energy_eV": {"HSE06": 1.71, "DD-r²SCAN": 1.75, "HISS": 1.75, "r²SCAN": 1.69}, "phonon_energy_meV": {"HSE06": 28, "DD-r²SCAN": 32, "HISS": 30, "r²SCAN": 27}, "Huang_Rhys_factor": {"HSE06": 52.0, "DD-r²SCAN": 47.0, "HISS": 50.0, "r²SCAN": 54.0}}], "electron_capture": {"reaction": "B_i(+1) + e⁻ → B_i(0)", "centre": "attractive", "energy_released_eV": {"HSE06": 3.16, "DD-r²SCAN": 4.28, "HISS": 3.62, "r²SCAN": 2.88}, "barrier_rests_on_an_extended_curve_in": "HSE06, DD-r²SCAN and r²SCAN", "Marcus's_barrier_eV": {"HSE06": 0.36, "DD-r²SCAN": 1.01, "HISS": 0.57, "r²SCAN": 0.26}, "emitted_light_eV": {"HSE06": 1.45, "DD-r²SCAN": 2.53, "HISS": 1.86, "r²SCAN": 1.18}, "its_width_at_0_K_eV": {"HSE06": 0.62, "DD-r²SCAN": 0.65, "HISS": 0.64, "r²SCAN": 0.61}, "absorbed_light_that_frees_the_carrier_eV": {"HSE06": 4.69, "DD-r²SCAN": 5.88, "HISS": 5.2, "r²SCAN": 4.37}, "doubts_on_the_cross_section": "An attractive centre often captures much faster through its hydrogen-like states.", "direct_multiphonon_cross_section_at_300_K_cm²": {"HSE06": 9.3e-17, "DD-r²SCAN": 1.3e-22, "HISS": 1.1e-18, "r²SCAN": 1.8e-15}, "its_range_among_the_hybrids_in_decades": 5.9, "in_HSE06": {"coupling_eV_per_u½Å": 0.025, "coupling_taken_at": "B_i(0)", "Sommerfeld_factor_at_300_K": 25.0, "coefficient_at_300_K_cm³_per_s": 1.6e-09, "cross_section_cm²": {"150 K": 5e-17, "450 K": 2e-16}, "its_activation_energy_near_300_K_eV": 0.04}}, "hole_capture": {"reaction": "B_i(0) + h⁺ → B_i(+1)", "centre": "neutral", "energy_released_eV": {"HSE06": 4.66, "DD-r²SCAN": 6.3, "HISS": 5.36, "r²SCAN": 3.73}, "barrier_on_the_curves_eV": {"HSE06": "over 2.5", "DD-r²SCAN": "over 2.5", "HISS": "over 2.5"}, "Marcus's_barrier_eV": {"HSE06": 1.42, "DD-r²SCAN": "over 2.5", "HISS": 2.03, "r²SCAN": 0.71}, "emitted_light_eV": {"HSE06": 3.13, "DD-r²SCAN": 4.71, "HISS": 3.77, "r²SCAN": 2.23}, "its_width_at_0_K_eV": {"HSE06": 0.6, "DD-r²SCAN": 0.63, "HISS": 0.62, "r²SCAN": 0.59}, "absorbed_light_that_frees_the_carrier_eV": {"HSE06": 6.37, "DD-r²SCAN": 8.05, "HISS": 7.11, "r²SCAN": 5.43}, "doubts_on_the_cross_section": "In HSE06 the capture releases over three times its relaxation energy, where one vibration gives far too little, and other routes usually take over.", "direct_multiphonon_cross_section_at_300_K_cm²": {"HSE06": "under 1e-24", "DD-r²SCAN": "under 1e-24", "HISS": "under 1e-24", "r²SCAN": 1e-22}, "in_HSE06": {"coupling_eV_per_u½Å": 0.019, "coupling_taken_at": "B_i(+1)", "Sommerfeld_factor_at_300_K": 1.0}}, "agreement_between_methods": {"the_level_lies": {"in the gap's upper half": "HSE06, DD-r²SCAN, HISS and r²SCAN"}, "the_lower_barrier_on_the_curves_is": {"the electron's": "HSE06, DD-r²SCAN, HISS and r²SCAN"}, "the_electron's_capture_is": {"inverted": "HSE06, DD-r²SCAN, HISS and r²SCAN"}, "the_hole's_capture_is": {"inverted": "HSE06, DD-r²SCAN, HISS and r²SCAN"}, "range_of_λ_among_the_hybrids_as_percent_of_its_mean": 3}, "atoms_in_HSE06": {"orbital_that_takes_the_carrier": "By Löwdin's projections at x = 0.4 and one k-point, which can make like atoms differ, it has 71% on B1 (mostly p), 9% on O1 (mostly p) and 8% on Si2 (mostly p), and 0% on the half of the atoms that is furthest from the defect.", "bonds_and_near_distances_that_change_most_Å_from_+1_to_0": ["B1–O1 1.227 → 1.304", "Si1–O1 1.712 → 1.636", "O4–Si2 1.588 → 1.626", "Si2–O3 1.594 → 1.628", "Si2–O2 1.596 → 1.628", "Si2–B1 1.966 → 1.939"], "columns": "atom | place at x = 0, in Å from the defect's middle | move to x = 1, in Å | moments at x = 0 and 1, in μB | Bader charges likewise", "nearest_atoms": ["B1 | -0.39 0.27 -0.39 | 0.42 0.27 0.07 | 0.00 0.54 | 0.84 0.27", "O1 | 0.39 -0.27 0.39 | 0.33 -0.02 0.03 | 0.00 0.09 | -1.61 -1.67", "Si1 | 0.32 -1.95 0.73 | 0.02 0.09 -0.05 | 0.00 0.02 | 3.35 3.35", "Si2 | -1.75 0.78 -1.72 | 0.25 -0.14 0.21 | 0.00 0.15 | 3.25 3.11", "O2 | -0.73 1.30 -2.83 | -0.01 -0.07 0.00 | 0.00 0.01 | -1.67 -1.68", "O3 | -2.62 1.81 -0.87 | 0.16 -0.08 0.09 | 0.00 0.01 | -1.67 -1.67", "O4 | -2.50 -0.55 -2.15 | 0.09 -0.04 0.11 | 0.00 0.03 | -1.66 -1.68"]}, "curves_in_HSE06": {"columns": "x | Q in u½Å | the cell's energy in eV above its own minimum, of B_i(+1) | of B_i(0). Brackets mark a point that the curve leaves out, as one charge's electrons are changing their state there or before it, and a dash one that wasn't obtained.", "points": ["-1.33 | -5.60 | 2.618 | –", "-1.00 | -4.21 | 1.419 | –", "-0.67 | -2.84 | 0.617 | (3.198)", "-0.34 | -1.42 | 0.148 | 2.269", "0.00 | 0.00 | 0.000 | 1.379", "0.20 | 0.84 | 0.050 | 0.922", "0.60 | 2.53 | 0.437 | 0.249", "0.80 | 3.37 | 0.772 | 0.064", "1.00 | 4.22 | 1.202 | 0.000", "1.30 | 5.47 | 2.023 | 0.153", "1.59 | 6.69 | 3.031 | 0.612", "1.88 | 7.92 | 4.272 | 1.407", "2.18 | 9.20 | 5.818 | 2.601"]}, "host_crystal": {"primitive_cell_Å": ["4.9192 0.0000 0.0000", "-2.4596 4.2602 0.0000", "0.0000 0.0000 5.4160"], "supercell_matrix": [[-2, 1, 0], [-2, -3, 0], [2, 1, 2]], "nearest_image_Å": 13, "means_over_directions_in_r²SCAN": {"optical_permittivity": 2.4, "static_permittivity": 4.5, "mean_longitudinal_optical_phonon_meV": 124}, "masses_of_one_band_and_valley_in_HSE06": {"electron": {"density_of_states": 0.49, "harmonic_mean": 0.49}, "hole": {"density_of_states": 4.2, "harmonic_mean": 3.0}}}, "notes_on_the_results": {"notes_with_values_in_HSE06_unless_they_name_another_method": ["This B_i(+1) lies 0.31 eV above the lowest that was found at that charge, and so is metastable. The level between the two charges' lowest states is at 4.98 eV from the valence band's edge.", "B_i(0) is never the lowest charge (a negative U), by at least 0.20 eV: +1 and -1 are equal at 4.77 eV from the valence band's edge.", "A level that involves a strongly relaxed state can depend on the cell. "]}, "run_times": ["HSE06 relaxation and search for lower electronic states in our DFT code, 4 runs (145 atoms): 18 to 31 s each on one H100.", "HSE06 in our DFT code: both charges' relaxations, the points of both curves, and the searches for lower electronic states (145 atoms): 112 s on one H100.", "HSE06 relaxation of the perfect supercell, and band edges in the primitive cell, in our DFT code (144 atoms): 15 s on one H200.", "HSE06 electron–phonon couplings with the band edges in our DFT code (145 atoms): 106 s on one H100.", "DD-r²SCAN in our DFT code: both charges' relaxations, the points of both curves, and the searches for lower electronic states (145 atoms): 195 s on one H100.", "DD-r²SCAN relaxation of the perfect supercell, and band edges in the primitive cell, in our DFT code (144 atoms): 14 s on one H200.", "HISS in our DFT code: both charges' relaxations, the points of both curves, and the searches for lower electronic states (145 atoms): 171 s on one H100.", "HISS relaxation of the perfect supercell, and band edges in the primitive cell, in our DFT code (144 atoms): 24 s on one H200.", "r²SCAN in our DFT code: both charges' relaxations, the points of both curves, and the searches for lower electronic states (145 atoms): 760 s on 32 vCPUs (Intel Xeon).", "r²SCAN relaxation of the perfect supercell, and band edges in the primitive cell, in our DFT code (144 atoms): 10 s on 32 vCPUs (AMD EPYC)."]}